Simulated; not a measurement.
{"formula": "NbFePt6", "space_group": "P4/mmm", "property": "magnetic moments under pressure", "method": {"name": "r²SCAN, from cells of slightly less and more volume with the shape and atoms relaxed, at 0 K", "program": "dft", "known_error": "In our tests of r²SCAN on three strongly magnetic metals, the net moment's fall with pressure was within 12% of the measured one in two of them, but three times too small in YFe₂, and in 29 crystals whose d ln m/d ln V was 1 or more, another meta-GGA found no magnetic order in half, and typically differed by a factor of two in the rest."}, "notes": ["The values leave out spin–orbit coupling.", "The remaining notes are on the crystal's structure and ground state.", "r²SCAN can give a metal moments that are too large, or that the real one lacks, and can choose the wrong order."], "caution": "The crystal's structure or ground state is in some doubt; see the notes after the results.", "values": {"log_moment_slope_with_log_volume": 0.26, "hydrostatic_bulk_modulus_GPa": 256}, "structure": {"cell": {"a": 3.94, "c": 7.822}, "sites": [["Nb", "1a", 0, 0, 0], ["Fe", "1b", 0, 0, 0.5], ["Pt", "1c", 0.5, 0.5, 0], ["Pt", "1d", 0.5, 0.5, 0.5], ["Pt", "4i", 0, 0.5, 0.2498]], "relaxed_in": "r²SCAN", "starting_structure": "a calculated one from the Alexandria database"}, "ground_state": {"method": "r²SCAN", "program": "dft", "energy_above_hull_meV_per_atom": 0, "magnetic_order": "antiferromagnetic"}, "notes_on_the_results": {"notes": ["With 2% less and more volume (steps of 0.02 in ln V), and the shape and atoms relaxed, in the same magnetic order, the pressure changes by +5.38 and −4.85 GPa, which is a bulk modulus of 256 GPa. Each 1% of volume changes a by 0.34% and c by 0.33%.", "The integral of the spin density's size, which is 0.50 μB per atom, changes by −0.55% when squeezed and by +0.50% when stretched, so d ln m/d ln V is 0.26.", "The remaining notes are on the crystal's structure and ground state.", "In its magnetic order, a distortion strains the crystal by up to 0.2%, which is averaged out in the structure that is given."]}, "run_times": {"this_property": ["r²SCAN relaxation in a fixed cell, 8 runs (16 atoms, 400 k-points, spin-polarised): from 67 s to 2.7 min (both of those: 3 steps) on 16 vCPUs (AMD EPYC), summing to 12 min."]}}